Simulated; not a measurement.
{"material": "amorphous Si₀.₈Ta₀.₂O₂.₁ on GaSb", "family": "amorphous insulators on silicon, germanium and other cubic channels", "design": {"channel": "GaSb", "host": "Si", "guest": "Ta", "share": 0.2, "nitrogen": 0}, "what": "one cell of amorphous Si₀.₈Ta₀.₂O₂.₁", "formula": "Ta8O84Si32", "method": "Quenched from the melt with the learned potential PET-MAD, which also gave the vibrations, and relaxed with its cell in r²SCAN (our DFT code). The gap with vibrations is from one snapshot, so its difference from the gap at rest is noisy. A gap is at Γ. It passes over one filled level for every 20 anions, and up to as many empty ones that are spread over fewer than ten atoms. The optical permittivity is from r²SCAN in VASP.", "check_against_measurements": {"summary": "This method failed its check, against internal photoemission from one group on 12 channels and photoemission from seven groups on silicon. Between channels, a change in the insulator's conduction edge over the channel's valence edge was 0.68 eV off (root mean square), where 0.5 was allowed and predicting no change gives 0.70. A change of insulator was 0.69 eV off for electrons, against 0.64, and 0.87 for holes, against 0.92. Without silica, both were about twice as far off as predicting no change. Against internal photoemission, the conduction edges of insulators other than silica lay 0.5 eV too low on silicon, on average, and 0.5 eV too high on germanium. Barriers for holes were 0.7 eV too high on average, and Al₂O₃'s and HfO₂'s on silicon 0.9 to 2.3 eV too high. Nine of the alloy channels weren't compared, SiGe among them. The channel's gap, which the barrier for electrons subtracts, is unchecked, as are the density, the permittivity and the bonds.", "properties": {}}, "caveats": ["By our own rule, a cell is partly crystallised if its cations' strongest Bragg peak is over half a perfect crystal's. Glassy ones have 0.15 to 0.4 of it, and some lie between.", "The hybrid's gaps of these glasses can miss those of real films by about 2 eV either way. Silica's is 9.9 eV against a measured 8.9 (Afanas'ev and Stesmans, 2000)."], "quench_ps": 13.8, "partly_crystallised": false, "density_g_cm3": 3.163, "optical_permittivity_zz": 2.42, "gap_ev": {"r2scan": 4.84, "hse06": 6.039, "dielectric_dependent_pbe0": 8.483, "dielectric_dependent_pbe0_with_vibrations": 8.444}, "cations": {"Si": {"anions_around": 4.031, "median_bond_angstrom": 1.623}, "Ta": {"anions_around": 5.125, "median_bond_angstrom": 1.93}}, "largest_force_left_ev_angstrom": 0.044, "structure_from_learned_potential": {"lattice_angstrom": [[12.418, 0.0, 0.0], [0.0, 12.418, 0.0], [0.0, 0.0, 12.418]], "sites_fractional": [["Si", 0.7767, 0.6407, 0.5331], ["Si", 0.5417, 0.7295, 0.1963], ["O", 0.4582, 0.5606, 0.6059], ["Si", 0.6989, 0.3258, 0.9286], ["O", 0.8366, 0.6476, 0.4185], ["O", 0.8136, 0.3189, 0.8739], ["O", 0.8417, 0.5407, 0.5851], ["Ta", 0.5, 0.4369, 0.9309], ["Ta", 0.7277, 0.7411, 0.7615], ["O", 0.0251, 0.5103, 0.4448], ["Si", 0.2242, 0.3878, 0.2293], ["O", 0.4553, 0.3034, 0.9769], ["Si", 0.4449, 0.1694, 0.9775], ["O", 0.6481, 0.4444, 0.964], ["O", 0.6985, 0.2553, 0.0369], ["O", 0.4114, 0.875, 0.3513], ["Si", 0.5147, 0.8152, 0.4085], ["O", 0.2946, 0.9796, 0.796], ["O", 0.1163, 0.6677, 0.9143], ["Ta", 0.9695, 0.4776, 0.1406], ["O", 0.197, 0.6256, 0.457], ["O", 0.9444, 0.4552, 0.7487], ["O", 0.8884, 0.2152, 0.697], ["O", 0.0532, 0.5904, 0.094], ["O", 0.4494, 0.6358, 0.1925], ["Ta", 0.126, 0.6801, 0.7644], ["O", 0.3773, 0.0495, 0.232], ["O", 0.006, 0.7202, 0.7047], ["Si", 0.2181, 0.7676, 0.1533], ["O", 0.307, 0.4672, 0.1629], ["O", 0.9927, 0.1584, 0.325], ["Si", 0.0268, 0.9623, 0.9056], ["Si", 0.9493, 0.5942, 0.3786], ["O", 0.1608, 0.8372, 0.4569], ["O", 0.9003, 0.1669, 0.5064], ["Si", 0.1473, 0.727, 0.3907], ["O", 0.3369, 0.3787, 0.6693], ["O", 0.7079, 0.719, 0.9184], ["Si", 0.2984, 0.1427, 0.176], ["Si", 0.1566, 0.5, 0.4476], ["O", 0.2886, 0.8766, 0.1599], ["O", 0.8171, 0.8134, 0.132], ["O", 0.4161, 0.0712, 0.6476], ["Si", 0.8631, 0.931, 0.1044], ["O", 0.7016, 0.2298, 0.6339], ["Si", 0.4443, 0.445, 0.6678], ["O", 0.5438, 0.3664, 0.6362], ["Ta", 0.2152, 0.2892, 0.6077], ["O", 0.1057, 0.7896, 0.09], ["O", 0.8038, 0.1694, 0.2083], ["O", 0.1062, 0.0487, 0.9614], ["O", 0.6055, 0.9086, 0.4323], ["O", 0.4686, 0.4822, 0.7947], ["Si", 0.9235, 0.1172, 0.2239], ["O", 0.0844, 0.414, 0.8988], ["Si", 0.8337, 0.5046, 0.7089], ["O", 0.9169, 0.5181, 0.2766], ["O", 0.5887, 0.707, 0.7059], ["O", 0.1487, 0.9465, 0.6434], ["Si", 0.5435, 0.6577, 0.5891], ["Si", 0.3689, 0.0998, 0.5281], ["Si", 0.3448, 0.0945, 0.7563], ["O", 0.1132, 0.8792, 0.8493], ["Si", 0.8729, 0.2125, 0.8239], ["O", 0.4224, 0.1325, 0.8559], ["Ta", 0.7797, 0.6889, 0.0477], ["Si", 0.0454, 0.6971, 0.0176], ["O", 0.7566, 0.0053, 0.0682], ["O", 0.6425, 0.6909, 0.1257], ["O", 0.4942, 0.8521, 0.1659], ["O", 0.6482, 0.615, 0.5228], ["O", 0.7814, 0.7438, 0.6146], ["O", 0.2791, 0.2645, 0.2271], ["O", 0.1008, 0.4013, 0.1856], ["O", 0.2092, 0.7305, 0.2765], ["O", 0.8035, 0.61, 0.7798], ["O", 0.1047, 0.3223, 0.7113], ["O", 0.7293, 0.4282, 0.7142], ["O", 0.2413, 0.7776, 0.7282], ["O", 0.4866, 0.7534, 0.5192], ["O", 0.1359, 0.2494, 0.0229], ["Si", 0.0703, 0.4302, 0.7691], ["O", 0.5715, 0.7354, 0.3234], ["O", 0.2797, 0.0111, 0.4908], ["Ta", 0.609, 0.0561, 0.4019], ["Ta", 0.6831, 0.125, 0.1183], ["O", 0.0625, 0.0237, 0.4682], ["O", 0.2165, 0.4411, 0.3471], ["O", 0.9533, 0.9909, 0.802], ["O", 0.6131, 0.2998, 0.8279], ["O", 0.19, 0.4274, 0.5454], ["O", 0.9447, 0.929, 0.0026], ["O", 0.4757, 0.0975, 0.4502], ["O", 0.3433, 0.1529, 0.0546], ["O", 0.9855, 0.2187, 0.8876], ["O", 0.2759, 0.6701, 0.087], ["O", 0.7148, 0.1126, 0.4795], ["O", 0.5486, 0.1148, 0.0355], ["O", 0.7958, 0.1068, 0.851], ["O", 0.1802, 0.09, 0.1613], ["Si", 0.1628, 0.9553, 0.5138], ["Si", 0.3932, 0.917, 0.2265], ["O", 0.0236, 0.6997, 0.3565], ["O", 0.3227, 0.2184, 0.5168], ["O", 0.9466, 0.3592, 0.0468], ["O", 0.9072, 0.9853, 0.2153], ["Si", 0.8095, 0.1566, 0.6002], ["O", 0.7632, 0.8882, 0.7932], ["Si", 0.3601, 0.5769, 0.119], ["Si", 0.0374, 0.3116, 0.9635], ["Si", 0.0177, 0.1471, 0.4558], ["Si", 0.1036, 0.1289, 0.0633], ["O", 0.8357, 0.5521, 0.0833], ["O", 0.2541, 0.1785, 0.7207], ["O", 0.9232, 0.7167, 0.9836], ["O", 0.1435, 0.5327, 0.7333], ["O", 0.6129, 0.0894, 0.2522], ["Si", 0.2023, 0.9007, 0.7523], ["O", 0.9839, 0.1421, 0.1112], ["O", 0.4259, 0.5378, 0.0104], ["O", 0.108, 0.2242, 0.5083], ["Si", 0.8258, 0.0019, 0.7734], ["Si", 0.6499, 0.3271, 0.6986], ["O", 0.8015, 0.0337, 0.6501]]}, "structure_after_r2scan": {"lattice_angstrom": [[12.416, 0.181, -0.26], [0.181, 12.312, -0.253], [-0.26, -0.253, 12.686]], "sites_fractional": [["Si", 0.7843, 0.6188, 0.5325], ["Si", 0.5516, 0.7274, 0.1905], ["O", 0.4682, 0.5665, 0.6093], ["Si", 0.6921, 0.3214, 0.9302], ["O", 0.8394, 0.6254, 0.4209], ["O", 0.806, 0.3232, 0.8793], ["O", 0.846, 0.5162, 0.587], ["Ta", 0.4901, 0.4321, 0.9256], ["Ta", 0.7584, 0.7409, 0.7543], ["O", 0.0318, 0.5018, 0.4345], ["Si", 0.2349, 0.391, 0.2294], ["O", 0.4458, 0.2972, 0.9639], ["Si", 0.44, 0.1636, 0.9759], ["O", 0.6356, 0.4392, 0.9704], ["O", 0.6964, 0.2503, 0.0333], ["O", 0.4272, 0.8767, 0.3514], ["Si", 0.5333, 0.8119, 0.4044], ["O", 0.2873, 0.969, 0.7825], ["O", 0.1233, 0.6814, 0.925], ["Ta", 0.9765, 0.4803, 0.134], ["O", 0.197, 0.6243, 0.4582], ["O", 0.9309, 0.4281, 0.7572], ["O", 0.8765, 0.2232, 0.6939], ["O", 0.0644, 0.5897, 0.0954], ["O", 0.4646, 0.6304, 0.1835], ["Ta", 0.0799, 0.7035, 0.7849], ["O", 0.3873, 0.0506, 0.2308], ["O", 0.9401, 0.7462, 0.7687], ["Si", 0.2189, 0.7689, 0.1686], ["O", 0.3161, 0.4702, 0.1709], ["O", 0.9891, 0.1712, 0.3306], ["Si", 0.0206, 0.9675, 0.9075], ["Si", 0.952, 0.5853, 0.3725], ["O", 0.1529, 0.8365, 0.4611], ["O", 0.8978, 0.1713, 0.5095], ["Si", 0.1437, 0.7244, 0.3934], ["O", 0.3345, 0.3935, 0.6746], ["O", 0.7276, 0.7296, 0.91], ["Si", 0.3074, 0.1436, 0.1738], ["Si", 0.1633, 0.4969, 0.4448], ["O", 0.2879, 0.8771, 0.1778], ["O", 0.8232, 0.8209, 0.1293], ["O", 0.4158, 0.0599, 0.6513], ["Si", 0.8666, 0.9367, 0.1005], ["O", 0.6864, 0.2116, 0.6361], ["Si", 0.4447, 0.4541, 0.6693], ["O", 0.532, 0.3596, 0.6359], ["Ta", 0.2194, 0.2939, 0.6119], ["O", 0.1052, 0.7948, 0.1056], ["O", 0.8048, 0.1776, 0.2075], ["O", 0.1014, 0.049, 0.9696], ["O", 0.6227, 0.907, 0.4265], ["O", 0.4734, 0.49, 0.7949], ["Si", 0.9276, 0.1285, 0.2239], ["O", 0.0854, 0.4191, 0.9005], ["Si", 0.825, 0.4844, 0.7065], ["O", 0.9199, 0.5141, 0.2661], ["O", 0.6131, 0.7129, 0.6964], ["O", 0.1331, 0.9559, 0.6386], ["Si", 0.5586, 0.6566, 0.5876], ["Si", 0.3703, 0.0922, 0.5336], ["Si", 0.342, 0.0843, 0.7542], ["O", 0.1072, 0.8827, 0.846], ["Si", 0.8676, 0.2211, 0.8184], ["O", 0.4178, 0.1125, 0.8592], ["Ta", 0.7852, 0.6952, 0.0412], ["Si", 0.0525, 0.6993, 0.0291], ["O", 0.7559, 0.0097, 0.0679], ["O", 0.6494, 0.6957, 0.1155], ["O", 0.4959, 0.8491, 0.1655], ["O", 0.6555, 0.5976, 0.5213], ["O", 0.7991, 0.7269, 0.6079], ["O", 0.2938, 0.2677, 0.2255], ["O", 0.1116, 0.4035, 0.1823], ["O", 0.2076, 0.7292, 0.2858], ["O", 0.7956, 0.5916, 0.7761], ["O", 0.1166, 0.3385, 0.714], ["O", 0.7205, 0.4126, 0.7048], ["O", 0.1933, 0.7701, 0.7128], ["O", 0.5066, 0.7508, 0.5101], ["O", 0.1378, 0.2496, 0.0188], ["Si", 0.0588, 0.4359, 0.7747], ["O", 0.5864, 0.732, 0.3156], ["O", 0.2752, 0.0076, 0.4965], ["Ta", 0.6083, 0.0551, 0.4002], ["Ta", 0.6809, 0.1286, 0.1224], ["O", 0.0591, 0.0286, 0.4604], ["O", 0.2284, 0.4389, 0.3487], ["O", 0.9519, 0.9988, 0.8029], ["O", 0.6069, 0.2967, 0.8257], ["O", 0.1937, 0.4272, 0.5426], ["O", 0.9401, 0.9323, 0.997], ["O", 0.4749, 0.0854, 0.4577], ["O", 0.3435, 0.1491, 0.0534], ["O", 0.9858, 0.2248, 0.8768], ["O", 0.277, 0.6716, 0.0999], ["O", 0.7166, 0.1131, 0.476], ["O", 0.5462, 0.1152, 0.038], ["O", 0.7924, 0.1158, 0.8399], ["O", 0.1872, 0.0967, 0.1616], ["Si", 0.1565, 0.9588, 0.513], ["Si", 0.4007, 0.9165, 0.2305], ["O", 0.0199, 0.6944, 0.3569], ["O", 0.326, 0.2149, 0.527], ["O", 0.9517, 0.3612, 0.0396], ["O", 0.9194, 0.9954, 0.2065], ["Si", 0.8044, 0.1544, 0.5954], ["O", 0.7634, 0.8964, 0.7835], ["Si", 0.3642, 0.5749, 0.1204], ["Si", 0.0408, 0.3145, 0.9571], ["Si", 0.0135, 0.1544, 0.4586], ["Si", 0.1048, 0.136, 0.0682], ["O", 0.8451, 0.5562, 0.0741], ["O", 0.2572, 0.1784, 0.7207], ["O", 0.9311, 0.7178, 0.9906], ["O", 0.0917, 0.5566, 0.7409], ["O", 0.6179, 0.091, 0.2552], ["Si", 0.185, 0.9006, 0.7424], ["O", 0.9896, 0.1587, 0.1195], ["O", 0.4121, 0.5309, 0.0072], ["O", 0.1062, 0.2274, 0.5167], ["Si", 0.8246, 0.0071, 0.7657], ["Si", 0.6383, 0.3153, 0.698], ["O", 0.8103, 0.0315, 0.6422]]}, "run_times": ["r²SCAN and HSE06 on the channel's crystal in our DFT code (8 atoms): 64 s on 16 vCPUs (AMD EPYC).", "melt, quench and vibrations of the glass with PET-MAD, 6 runs (124 atoms): 1,035 to 2,204 s each on 4 vCPUs (AMD EPYC, Intel Xeon).", "r²SCAN relaxation of the glass in our DFT code, 6 runs (124 atoms): 179 to 843 s each on 16 vCPUs (AMD EPYC).", "levels of the glass in our DFT code, once with HSE06 and twice with dielectric-dependent PBE0, 6 runs (124 atoms): 319 to 1,192 s each on 16 vCPUs (AMD EPYC, Intel Xeon).", "melt and quench of the insulator on the channel with PET-MAD, 10 runs (255 atoms): 961 to 4,937 s each on 16 vCPUs (AMD EPYC, Intel Xeon).", "r²SCAN relaxation of the stack in our DFT code, 10 runs (255 atoms): 377 to 817 s each on 16 vCPUs (AMD EPYC, Intel Xeon)."]}